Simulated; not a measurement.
{"formula": "LiMnCrO4", "space_group": "Imma", "property": "effective masses", "method": {"name": "r²SCAN+U without spin–orbit coupling or phonons, as the bare bands' conductivity masses, averaged over each edge's carriers at 300 K", "program": "The DFT code and BoltzTraP2 26.3.1"}, "notes": ["A carrier's mass is the harmonic mean over directions.", "The distance to the next band is the least at one k-point, among the states within 0.1 eV of the edge.", "The moments are held in their order, which a real crystal may have lost at 300 K. Another order, even of nearly the same energy, can halve or double a heavy mass.", "Values are capped at 50 mₑ. A heavier mass is only rough, and the interpolation's noise can make it far too light.", "These masses can depend strongly on the U, and with the same U two codes differed by a quarter in one of our tests. Real carriers in such a crystal may hop as small polarons, which are left out.", "The remaining notes are on the crystal's structure and ground state.", "A non-collinear magnetic order, of which none was calculated, may be lower.", "In our tests on oxides, the gap in r²SCAN with a U missed measured ones by 0.5 eV on average, and was about as often too wide as too narrow.", "r²SCAN+U can choose the wrong magnetic order, or give one to a crystal that really has none."], "caution": "Some of these results are doubtful; see the notes after them.", "values": {"electron_mass_mₑ": 1.8, "electron_masses_by_direction_mₑ": {"along a": 1.0, "along b": 1.7, "along c": 13}, "electron_density_of_states_mass_mₑ": 3.4, "effective_density_of_conduction_states_at_300_K_per_cm3": 1.6e+20, "distance_to_the_next_conduction_band_of_its_spin_eV": 0.0, "hole_mass_mₑ": 3.6, "hole_masses_by_direction_mₑ": {"along b": 1.8, "along a": 3.9, "along c": "over 50"}, "hole_density_of_states_mass_mₑ": 7.1, "effective_density_of_valence_states_at_300_K_per_cm3": 4.7e+20, "distance_to_the_next_valence_band_of_its_spin_eV": 0.0}, "structure": {"cell": {"a": 5.752, "b": 5.827, "c": 8.206}, "sites": [["Li", "4e", 0, 0.25, 0.6173], ["Mn", "4c", 0.25, 0.25, 0.25], ["Cr", "4a", 0, 0, 0], ["O", "8h", 0, 0.0307, 0.242], ["O", "8i", 0.2305, 0.25, 0.0193]], "relaxed_in": "r²SCAN+U (U = 1.7 eV on Mn and 1 eV on Cr)", "starting_structure": "a calculated one from the Alexandria database"}, "ground_state": {"method": "r²SCAN+U", "program": "dft", "energy_above_hull_meV_per_atom": 0, "magnetic_order": "antiferromagnetic"}, "notes_on_the_results": {"notes": ["Holes: 1.83 mₑ along b, 3.87 along a and 60 along c, with a harmonic mean of 3.65. Their density-of-states mass, with all bands and valleys, is 7.06 mₑ. Two bands of one spin meet at the edge, to within 5 meV.", "The gap of these bands, 1.37 eV, is well under HSE06's, 2.71, but HSE06 can overstate the gaps of such compounds, so either may be the nearer.", "The magnetic cell is twice as large as the crystal's primitive cell. That folds the bands, so the next band can be the same one, brought from another wavevector."], "on_the_method": {"known_error": "We have no test on magnets or on bands as narrow as its holes', whose masses depend strongly on the functional and the U, and whose real carriers often hop as small polarons."}}, "run_times": {"this_property": ["r²SCAN+U single point with band energies, 7 runs (28 atoms, 150 k-points, spin-polarised): from 31 s (bands at 1 k-point) to 2.8 min (bands at 320 k-points) on 16 vCPUs (AMD EPYC), summing to 12 min.", "BoltzTraP2, band interpolation and Boltzmann transport (28 atoms, 14 bands, 708 irreducible k-points): 27 s on 4 vCPUs (AMD EPYC).", "Together these used 3.3 vCPU-hours."]}}